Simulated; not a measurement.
{"formula": "C15H17N3O2", "space_group": "P2_1", "property": "band gap", "method": {"name": "HSE06, without phonons or spin–orbit coupling, but for the values that name the coupling", "program": "dft", "known_error": "In our tests on crystals of molecules or rare-gas atoms, HSE06's gap was 2 to 4.6 eV narrower than our G₀W₀'s and 3.8 narrower than one measured band gap, though 0.3 above one edge of absorption."}, "notes": ["Coordinates of k are in the reciprocal axes of the conventional cell."], "values": {"band_gap_eV": 4.29, "gap_type": "direct", "valence_top_at": "zone-boundary point k = (0.5, 0, −0.5)", "conduction_bottom_at": "zone-boundary point k = (0.5, 0, −0.5)", "least_direct_gap_eV": 4.29, "band_gap_with_spin_orbit_eV": 4.29}, "structure": {"cell": {"a": 6.821, "b": 10.119, "c": 9.127, "beta": 94.59}, "sites": [["C", "2a", 0.009, 0, 0.2012], ["C", "2a", 0.0156, 0.921, 0.3261], ["C", "2a", 0.0531, 0.4688, 0.5445], ["C", "2a", 0.0694, 0.6273, 0.7969], ["C", "2a", 0.0845, 0.7118, 0.9341], ["C", "2a", 0.1265, 0.5966, 0.5403], ["C", "2a", 0.1354, 0.6748, 0.6662], ["C", "2a", 0.1318, 0.1452, 0.8794], ["C", "2a", 0.2531, 0.308, 0.0667], ["C", "2a", 0.3854, 0.3649, 0.9582], ["C", "2a", 0.3811, 0.2382, 0.1885], ["C", "2a", 0.3807, 0.0845, 0.7073], ["C", "2a", 0.396, 0.1514, 0.5594], ["C", "2a", 0.4942, 0.3443, 0.7145], ["C", "2a", 0.4927, 0.2826, 0.5851], ["H", "2a", 0.0493, 0.4077, 0.4467], ["H", "2a", 0.0652, 0.9633, 0.101], ["H", "2a", 0.0745, 0.8217, 0.3221], ["H", "2a", 0.1332, 0.8114, 0.9071], ["H", "2a", 0.1756, 0.6348, 0.4385], ["H", "2a", 0.193, 0.6685, 0.0148], ["H", "2a", 0.1926, 0.7747, 0.6632], ["H", "2a", 0.18, 0.3932, 0.112], ["H", "2a", 0.2486, 0.1619, 0.5036], ["H", "2a", 0.2918, 0.207, 0.2757], ["H", "2a", 0.2832, -0.0006, 0.6997], ["H", "2a", 0.4539, 0.1521, 0.1456], ["H", "2a", 0.4331, 0.83, 0.5014], ["H", "2a", 0.4337, 0.9374, 0.2596], ["H", "2a", 0.4919, 0.3077, 0.2341], ["H", "2a", 0.474, 0.5543, 0.2445], ["H", "2a", 0.4808, 0.0894, 0.4893], ["O", "2a", 0.0241, 0.0522, 0.8373], ["O", "2a", 0.4768, 0.4679, 0.9821], ["N", "2a", 0.0987, 0.2248, 0.9948], ["N", "2a", 0.2953, 0.1755, 0.8076], ["N", "2a", 0.3982, 0.2942, 0.832]], "relaxed_in": "r²SCAN+rVV10", "starting_structure": "a measured one from the Crystallography Open Database"}, "ground_state": {"method": "r²SCAN+rVV10", "program": "dft", "energy_above_hull_meV_per_atom": 201, "band_gap_eV": 3.37, "magnetic_order": "none"}, "notes_on_the_results": {"notes": ["The valence bands are as high at a point near k = (0.27, 0, 0.3), to within 0.01 eV.", "Spin–orbit coupling doesn't change the gap in r²SCAN on this structure, and so is taken not to change HSE06's.", "The remaining notes are on the crystal's structure and ground state.", "Its volume ends 6% smaller than in the measured structure from which it began. The calculation leaves out thermal and zero-point expansion."]}, "run_times": {"this_property": ["HSE06 single point with band energies (74 atoms, 12 k-points, bands at 7 k-points): 45 s on 16 vCPUs (AMD EPYC).", "r²SCAN single point, 2 runs (74 atoms): 11 s (20 k-points) and 21 s (72 k-points) on 16 vCPUs (AMD EPYC).", "r²SCAN single point with band energies, 3 runs (74 atoms, 20 k-points): from 18 s (bands at 17 k-points) to 34 s (bands at 70 k-points) on 16 vCPUs (AMD EPYC), summing to 79 s.", "r²SCAN+SOC single point with band energies (74 atoms, 20 k-points, with a search for the band edges over many further k-points): 3.9 min on 16 vCPUs (AMD EPYC).", "Together these used 1.7 vCPU-hours.", "Of these, the runs added for a study of the band edges with spin–orbit coupling (methods run: r²SCAN, r²SCAN+SOC) used 92 vCPU-minutes.", "A calculation may also rest on runs that weren't added for it."]}}